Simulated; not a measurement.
{"fragment": "SiH3", "formula": "SiH3", "covered_by": "Cl*, 10 in the cell, or 6.3 a nm²", "face": "PtSi(011)", "about": "Part of a network of reactions for the thermal atomic layer deposition of PtSi on itself. The slab was cut from the crystal at rev-vdW-DF2's lattice (a = 5.657, b = 3.626, c = 5.967 Å), and is 8.2 Å thick, with its lowest 50% of atoms held and Si outermost. In rev-vdW-DF2 it had the lowest surface energy of 37 endings of 9 low-index faces that aren't polar, each in its smallest cell, at chemical potentials midway between those of the film's equilibria with its two neighbouring solids. In rev-vdW-DF2's tests of this slab with Cl, CO and an adatom, a finer k-mesh than the energies' moved an energy of adsorption by up to 0.02 eV (1.4%), and more held layers by 0.11 eV (9.7%), where the percentages are of those energies' mean size.", "method": "Plane-wave PAW DFT in our DFT code. rev-vdW-DF2 made the structures and vibrations, from starts that learned potentials proposed, and r²SCAN+rVV10, optB88-vdW and RPBE are single points on those structures. optB88-vdW is close kin to rev-vdW-DF2, so their agreement shows little. RPBE has no dispersion, so it binds large fragments too weakly, to the slab and to each other. A star marks what is adsorbed. Energies are electronic, with no zero-point energy unless they say so. PET-MAD ran with D3 dispersion. The slab is Pt48Si48, with its lowest 48 atoms held, in a cell of 1.58 nm² by 25 Å, with a dipole correction. Its k-mesh is 2×2 shifted for structures and 2×2 shifted for energies, which are extrapolated from a Gaussian smearing of 0.2 eV. Each energy had a search for lower electronic states. rev-vdW-DF2's also tested for a magnet, and the other methods have spin only where it found one. In a bond or a structure the slab's atoms are marked (s) and the layer's (l), and z is from the slab's highest atom under the layer alone. Atoms count as bonded within 1.22 times the sum of their covalent radii plus 0.1 Å, and hollows of different stacking aren't told apart. Wavenumbers are with the slab held still, so by the reduced mass the stretch of a bond to one of its atoms is too low, by up to about half where that atom is much the lighter. The layer is held still too, so the stretch of a heavy atom's bond to one of its light atoms can be several times too low. The layer's copies are spectators, and whatever the equation names is added to them. Every structure has that same count, which stay whole on the slab but are arranged anew, and its energy is taken against the layer alone, as its own search arranged it, which needn't be the lowest way. What is added can squeeze the spectators into the rest of a small cell, which can cost more than on a wide face at this coverage. Only a metal atom that is added, bare or in a complex, may bond to spectators, and not if one of its ligands is their like. Any other bond to one counts as another species, and so as another step. Whether such a layer would form, or last at a process's temperature, isn't tested here.", "the_layer_alone_in_rev-vdW-DF2": {"copies_by_their_bonds": {"Cl to 1 Si": 8, "Cl to 1 Pt and 1 Si": 2}}, "known_errors": ["Against 9 binding energies of H, O and small molecules on Ru, Rh and Ir, derived from measurements, the mean absolute error was 0.33 eV (29% of the mean size) in rev-vdW-DF2, 0.49 (43%) in r²SCAN+rVV10, 0.33 (29%) in optB88-vdW and 0.29 (25%) in RPBE. In rev-vdW-DF2, all of them were too strong. RPBE's error is mostly that of NH₃ and two alkanes, which it binds too weakly or not at all. In rev-vdW-DF2, 7 differences between them of over 0.2 eV (0.61 on average) were 25% off, and 100% had the right sign. So rev-vdW-DF2 missed our pass mark (0.2 eV and 25%, with differences under 50% off and 85% right in sign). Trends between faces are barely tested. No measured case had a halogen, a precursor or a large ligand, or was on Mo or a compound.", "That check is of clean faces. Among spectators only two values were checked, water's binding among O on Ru and CO's barrier to burning among O on Rh (with 0.44 of a layer, against the measured 0.5), and the mean absolute error was 0.18 eV (20% of the mean size) in rev-vdW-DF2, 0.33 (37%) in r²SCAN+rVV10, 0.18 (21%) in optB88-vdW and 0.27 (30%) in RPBE. These are too few for a pass.", "A lower arrangement may exist. A fragment that is no step's reactant has seldom had such a start.", "Of 161 random states and tops on covered faces, a search twice as long from another seed found one lower by over 0.1 eV for 29 (18%), by 1.12 eV at most, and only a higher one for 25. It found one for 1 of the 2 that had none.", "In 14 random cases with no spin in the narrower cells, VASP's r²SCAN+rVV10 gave the saddles' heights over their two ends within 0.008 eV of this program's on average (1.0% of their mean size), and 0.04 eV at worst."], "search": "The learned potential PET-MAD relaxed 120 starts, and then 64 changes to the lowest. Some were set aside, as it bonded to a spectator (13 starts); a spectator rose out of contact with the slab (7 starts). Another learned potential relaxed the lowest again. DFT relaxed 3 of the proposed structures.", "reaction": "SiH4(g) → SiH3* + 0.5 H2(g)", "its_energy_eV": {"covered": {"rev-vdW-DF2": -0.28, "r²SCAN+rVV10": -0.32, "optB88-vdW": -0.32, "RPBE": 0.46, "range": "0.78 eV, 226% of their mean size (0.04 eV without RPBE)", "signs": "differ, but only by RPBE's"}, "clean": {"rev-vdW-DF2": -0.9, "r²SCAN+rVV10": -1.05, "optB88-vdW": -0.91, "RPBE": -0.59}}, "rise_from_the_clean_face_eV": {"rev-vdW-DF2": 0.61, "r²SCAN+rVV10": 0.73, "optB88-vdW": 0.58, "RPBE": 1.05, "range": "0.47 eV, 63% of their mean size (0.15 eV without RPBE)", "signs": "agree"}, "in_rev-vdW-DF2": {"bonded": "Si to 1 Pt", "bonded_on_the_clean_face": "Si to 1 Si", "bonds_to_the_slab_Å": {"Si1–Pt(s)": [2.46]}, "own_bonds_Å": {"Si1–H2": 1.49, "Si1–H3": 1.49, "Si1–H4": 1.48}, "bader_charge_e": 0.39, "bader_charges_e": {"Si1": 2.32, "H2": -0.64, "H3": -0.65, "H4": -0.64}, "work_function_eV": {"the_layer_alone": 5.53, "with_it": 5.5}, "wavenumbers_cm-1": "119 155 273 381 527 561 845 925 935 2156 2172 2207", "to_the_nearest_spectators_Å": ["H3–Cl(l) 3.11", "Si1–Cl(l) 3.32", "Si1–Cl(l) 3.45"], "structure_Å": "Si1 0.00 0.00 1.52; H2 -0.61 1.00 2.44; H3 -0.67 -1.31 1.73; H4 1.45 -0.10 1.83; Pt(s) -0.26 0.71 -0.81; Cl(l) -2.19 -4.03 1.64; Cl(l) 1.80 2.78 1.76; Cl(l) -3.36 0.77 1.50"}, "notes_on_the_results": {"doubts": ["SiH3*, with the layer, moves an atom of the slab by about 0.88 Å, so it doesn't simply lie on the face as that was cut."]}, "run_times": ["a search for a fragment's layers with the learned potential PET-MAD (120 atoms): 2,849 s on 16 vCPUs (AMD EPYC).", "anneals by molecular dynamics, and relaxations with a learned potential, and not DFT (106 atoms): 111 s on one shared H100.", "relaxations with a learned potential, and not DFT, 2 runs (106 to 110 atoms): 1 s each on one shared H100.", "rev-vdW-DF2 relaxation of a slab in our DFT code, 8 runs (106 to 110 atoms): 118 to 297 s each on 16 vCPUs (AMD EPYC, Intel Xeon).", "rev-vdW-DF2 single point on a slab in our DFT code, with a search for lower electronic states, 3 runs (106 to 110 atoms): 44 to 734 s each on 16 vCPUs (AMD EPYC, Intel Xeon).", "a search for a fragment's poses with the learned potential PET-MAD (100 atoms): 115 s on 16 vCPUs (AMD EPYC).", "a search for a fragment's poses among spectators with the learned potential PET-MAD (110 atoms): 646 s on 16 vCPUs (Intel Xeon).", "r²SCAN+rVV10 single point on a slab in our DFT code, with a search for lower electronic states, 2 runs (106 to 110 atoms): 267 to 411 s each on 16 vCPUs (AMD EPYC, Intel Xeon).", "optB88-vdW single point on a slab in our DFT code, with a search for lower electronic states, 2 runs (106 to 110 atoms): 69 to 130 s each on 16 vCPUs (AMD EPYC, Intel Xeon).", "RPBE single point on a slab in our DFT code, with a search for lower electronic states, 2 runs (106 to 110 atoms): 41 to 45 s each on 16 vCPUs (AMD EPYC, Intel Xeon).", "rev-vdW-DF2 force constants of an adsorbate by finite differences in our DFT code (110 atoms): 1,343 s on 16 vCPUs (Intel Xeon)."]}